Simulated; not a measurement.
{"formula": "C22H24N4NiO8", "space_group": "P-1", "property": "vacancy", "of": {"defect": "Ni vacancy", "charge": 0}, "method": {"name": "r²SCAN+rVV10 supercell, relaxed in a fixed cell", "program": "dft", "known_error": "In 25 pure metals the vacancy's energy was 0.3 eV from the measured one on average and up to 1.1 eV off, and five vacancies other than O's in compounds with a gap were 0.2 to 1.1 eV too low; no alloy or metallic compound was checked, and of magnetic compounds only two oxides, whose O vacancies were 0.3 and 0.9 eV too high."}, "notes": ["Only the neutral defect was calculated, though in a crystal with a gap a charged one may cost less.", "The remaining notes are on the crystal's structure and ground state.", "Without a U, the gap in r²SCAN+rVV10 of a compound with moments on an open d shell can be several times too narrow.", "r²SCAN+rVV10 can choose the wrong magnetic order, or give one to a crystal that really has none."], "caution": "The crystal's structure or ground state is in some doubt; see the notes after the results.", "values": {"formation_energy_with_its_atom_put_in_its_element_eV": null, "element_as": null, "change_of_net_moment_muB": null}, "structure": {"cell": {"a": 7.281, "b": 8.832, "c": 9.171, "alpha": 78.99, "beta": 80, "gamma": 69.93}, "sites": [["N", "2i", 0.1453, 0.9513, 0.7916], ["N", "2i", 0.2946, 0.7902, 0.6168], ["H", "2i", 0.0438, 0.297, 0.7051], ["H", "2i", 0.0495, 0.5988, 0.0398], ["H", "2i", 0.1147, 0.4118, 0.44], ["H", "2i", 0.2305, 0.6936, 0.8441], ["H", "2i", 0.2154, 0.7088, 0.1018], ["H", "2i", 0.2352, 0.4378, 0.0428], ["H", "2i", 0.2717, 0.2355, 0.2478], ["H", "2i", 0.2797, 0.7284, 0.3464], ["H", "2i", 0.3692, 0.8007, 0.0687], ["H", "2i", 0.3711, 0.9352, 0.3101], ["H", "2i", 0.3866, 0.0507, 0.9081], ["H", "2i", 0.4596, 0.4744, 0.2444], ["Ni", "1a", 0, 0, 0], ["C", "2i", 0.1131, 0.218, 0.6204], ["C", "2i", 0.153, 0.2813, 0.4724], ["C", "2i", 0.1647, 0.0491, 0.6557], ["C", "2i", 0.2243, 0.8006, 0.763], ["C", "2i", 0.2441, 0.1805, 0.362], ["C", "2i", 0.2573, 0.949, 0.5436], ["C", "2i", 0.2994, 0.1621, 0.9579], ["C", "2i", 0.2994, 0.0123, 0.3956], ["C", "2i", 0.3785, 0.63, 0.4129], ["C", "2i", 0.3976, 0.6435, 0.5577], ["C", "2i", 0.481, 0.4864, 0.3551], ["O", "2i", 0.1197, 0.1815, 0.9985], ["O", "2i", 0.1618, 0.5339, 0.093], ["O", "2i", 0.2276, 0.8166, 0.1009], ["O", "2i", 0.3854, 0.2593, 0.9701]], "relaxed_in": "r²SCAN+rVV10", "starting_structure": "a measured one from the Crystallography Open Database"}, "ground_state": {"method": "r²SCAN+rVV10", "program": "dft", "energy_above_hull_meV_per_atom": 154, "magnetic_order": "ferromagnetic", "kind_of_order_is_decided_in_this_method": false}, "notes_on_the_results": {"notes": ["Its energy isn't settled. Of the 63 atoms over 5.0 Å away, it moves 2 by more than the 0.5 Å that is allowed. The largest such move is H's 0.67 Å, so the supercell may be too small for it, or the crystal unstable. It changes the moments of atoms over 5.0 Å away by up to 2.6 μB, so the supercell has left the crystal's magnetic state. In a supercell of 118 atoms that repeats every 9.3 Å, the calculation gave 4.78 eV for the vacancy, against ferromagnetic fcc Ni (space group Fm-3m). That is after 0.05 eV was taken off, by an estimate, for electrons or holes that crowd the bands. The cell's net moment changed by −6.00 μB. A lone vacancy's energy in this crystal may be very different, so nothing here counts as a value. A learned potential (PET-OMat) finds the crystal itself ready to distort, which may be its own error, so DFT started from the undistorted crystal. There was no general search for other minima, and one may be lower. Four further starting structures for DFT had a new bond between two of the vacancy's anions. One of those gave the lowest form, though those anions moved apart again.", "The remaining notes are on the crystal's structure and ground state.", "Its volume ends 5% smaller than in the measured structure from which it began. The calculation leaves out thermal and zero-point expansion.", "The magnetic order is undecided, since the lowest states are too close to rank with confidence. The spins lie 7.3 Å or more apart and hardly couple, so they would be paramagnetic at all but the lowest temperatures."]}, "run_times": {"this_property": ["The learned potential PET-OMat, relaxations of a supercell with a vacancy (117 atoms, 1 defect position): 2.9 min on 16 vCPUs (Intel Xeon).", "r²SCAN+rVV10 relaxation in a fixed cell, 6 runs (8 k-points, spin-polarised): from 94 s (118 atoms, 13 steps) to 3.5 min (117 atoms, 20 steps) on 16 vCPUs (AMD EPYC), summing to 17 min.", "r²SCAN+rVV10 single point, 10 runs (spin-polarised): from 15 s (59 atoms, 16 k-points) to 94 s (117 atoms, 18 k-points) on 16 vCPUs (AMD EPYC), summing to 7.2 min.", "Together these used 7.3 vCPU-hours.", "Its runs, timed or not, include those on the perfect crystal, but not any shared ones behind its element's energy."]}}